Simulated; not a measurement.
{"formula": "TiCr4Al", "space_group": "F-43m", "property": "Bader charges", "method": {"name": "r²SCAN, with Bader's analysis of the density", "program": "our DFT code", "known_error": "In our tests on over 100 crystals, our DFT code's and VASP's mean charges of an element differed by 0.01 e in the median, and by about 0.3 e at most, in perchlorates, where our DFT code's match a calculation with all the electrons."}, "notes": ["A Bader charge is not an oxidation state: in a salt it's usually smaller, and in an alloy it also counts how the atoms share the space.", "Our own script averages the atoms' charges, and gives any maximum of the density on a bond between two like atoms of a non-metal or metalloid to those atoms.", "Electrons between the atoms, as in an electride, count as an atom's unless the density has a maximum there.", "The remaining notes are on the crystal's structure and ground state.", "r²SCAN puts the magnetic metals Cr, Fe and Co too low in energy beside many of their compounds, so one that has been made can seem unstable, most of all where that element is among its competing phases."], "values": {"mean_charges_e": {"Ti": 1.26, "Cr": -0.55, "Al": 0.93}, "mean_basin_volumes_Å3": {"Ti": 10.3, "Cr": 14.2, "Al": 10.4}}, "structure": {"cell": {"a": 6.766}, "sites": [["Ti", "4a", 0, 0, 0], ["Cr", "16e", 0.6242, 0.6242, 0.6242], ["Al", "4c", 0.25, 0.25, 0.25]], "relaxed_in": "r²SCAN", "starting_structure": "a calculated one from the Alexandria database"}, "ground_state": {"method": "r²SCAN", "program": "our DFT code", "energy_above_hull_meV_per_atom": 271, "magnetic_order": "none"}, "run_times": {"this_property": ["Our DFT code, r²SCAN single point with Bader charges (6 atoms, 11×11×11 k-mesh): 22 s on 4 vCPUs (AMD EPYC)."]}}